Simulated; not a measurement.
{"formula": "Mn4FeGe", "space_group": "Cmmm", "property": "relaxed structure and formation energy", "method": {"name": "r²SCAN", "program": "dft", "known_error": "On magnetic metals in our tests, it missed measured formation enthalpies by 0.08 eV per atom and volumes by 2% on average. Its competing phases and elements may have used any of our builds. Put on one zero, their energies agreed within 0.13 meV per atom in nine of ten, but about one magnetic run in fifty ended in another state."}, "notes": ["The hull is built from a list of measured and predicted phases of these elements, in the same method. Most of those were relaxed by a learned potential and then loosely by DFT, which in a few left the potential's cell as it was.", "In our tests the cohesive energies of 22 transition metals missed by 0.4 eV per atom on average, and a compound carries its elements' errors in proportion.", "The states at the Fermi level are averaged over about 0.1 eV.", "A label such as Mn1 counts that element's sites, in the structure's order.", "The formation energy is relative to antiferromagnetic δ-Mn (lower in r²SCAN than its usual form), ferromagnetic bcc Fe and diamond Ge.", "Our list of phases has no other structure of this formula, so none was compared.", "r²SCAN puts the magnetic metals Cr, Fe and Co too low in energy beside many of their compounds, so one that has been made can seem unstable, most of all where that element is among its competing phases. In our tests, the formation energies of CoSb, Co₂P, Zr₂Co, HfCo₂, FeGe, FeSi and Cr₃Si lay about 0.1 to 0.2 eV per atom above measured ones, but those of Pt's alloys with Cr or Fe (CrPt₃, FePt, FePt₃ and Fe₃Pt) lay about as far below.", "r²SCAN can give a metal moments that are too large, or that the real one lacks, and can choose the wrong order.", "r²SCAN's large moments on Mn made several metals' volumes over 5% too large in our tests."], "structure": {"cell": {"a": 4.278, "b": 8.741, "c": 4.281}, "sites": [["Mn", "4i", 0, 0.3336, 0], ["Mn", "4j", 0, 0.1668, 0.5], ["Fe", "2a", 0, 0, 0], ["Ge", "2c", 0.5, 0, 0.5]], "relaxed_in": "r²SCAN", "before_relaxation": {"source": "a calculated one from the Alexandria database", "space_group": "Cmmm", "cell": {"a": 3.899, "b": 9.07, "c": 3.89}, "sites": [["Mn", "4i", 0, 0.3256, 0], ["Mn", "4j", 0, 0.1727, 0.5], ["Fe", "2a", 0, 0, 0], ["Ge", "2c", 0.5, 0, 0.5]]}}, "values": {"formation_energy_eV_per_atom": -0.084, "energy_above_hull_meV_per_atom": 26, "cohesive_energy_eV_per_atom": 3.66, "band_gap_eV": 0.0, "states_at_fermi_level_per_eV_per_atom": 0.57, "unenhanced_sommerfeld_coefficient_mJ_per_K2_per_mol_of_atoms": 1.35, "density_g_per_cm3": 7.22, "volume_Å3_per_atom": 13.34, "magnetic_order": "antiferromagnetic", "kind_of_order_is_decided_in_this_method": true, "net_moment_μB_per_formula_unit": 0.0, "dimensions_of_bonding": 3, "is_polar": false, "nearest_neighbours_Å": {"Mn–Fe": 2.59, "Mn–Ge": 2.59, "Mn–Mn": 2.59}, "neighbours": {"Mn1": "3 Fe (2 at 2.59 and 1 at 2.92 Å), 2 Ge at 2.59 Å and 9 Mn (4 at 2.59, 1 at 2.91 and 4 at 3.03 Å)", "Mn2": "9 Mn (4 at 2.59, 1 at 2.92 and 4 at 3.03 Å), 3 Ge (2 at 2.59 and 1 at 2.91 Å) and 2 Fe at 2.59 Å", "Fe": "10 Mn (8 at 2.59 and 2 at 2.92 Å) and 4 Ge at 3.03 Å", "Ge": "10 Mn (8 at 2.59 and 2 at 2.91 Å) and 4 Fe at 3.03 Å"}, "lowest_mixture_of_other_formulas": [{"formula": "Mn4Ge", "space_group": "I4/m", "share_of_atoms": 0.833, "formation_energy_eV_per_atom": -0.132, "structure_is_from": "our own calculations"}, {"formula": "Fe", "share_of_atoms": 0.167}], "energy_above_that_mixture_meV_per_atom": 26}, "notes_on_the_results": {"notes": ["DFT reaches this structure both by itself and after a learned potential has taken the relaxation's first steps. No distortion of lower symmetry was looked for, except any that an order of spins or orbitals brings, so the crystal may be unstable against one."]}, "run_times": {"relaxation_and_ground_state": ["The learned potential PET-OMat, first guess at the structure, which DFT may not use (6 atoms): 14 s on 4 vCPUs (AMD EPYC).", "r²SCAN single point, 59 runs (spin-polarised): from 6 s (6 atoms, 128 k-points) to 71 s (12 atoms, 512 k-points) on 4 vCPUs, summing to 21 min.", "r²SCAN relaxation, 2 runs (spin-polarised): 20 s (6 atoms, 576 k-points, 7 steps) and 30 s (12 atoms, 216 k-points, 8 steps) on 16 vCPUs (AMD EPYC).", "r²SCAN relaxation, 10 runs (spin-polarised): from 11 s (6 atoms, 200 k-points, 2 steps) to 97 s (12 atoms, 512 k-points, 6 steps) on 4 vCPUs, summing to 9.3 min.", "r²SCAN single point, 2 runs (6 atoms, spin-polarised, light settings): 30 s (420 k-points) and 3.5 min (504 k-points) on 4 vCPUs.", "r²SCAN single point with band energies (12 atoms, 512 k-points, bands at 246 k-points, spin-polarised): 21 s on 16 vCPUs (AMD EPYC).", "Together these used 2.6 vCPU-hours."]}}